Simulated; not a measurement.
{"what": "The least recoil energy that knocks ZrF off a surface, as in sputtering and in the ion step of plasma atomic layer etching", "surface": "bare monoclinic ZrO₂(-111), then modified (O replaced by 2 F: 14 in the cell, or 10.5 per nm²)", "kick": "It's given to the group ZrF, led by its Zr, with ligands that it shared with its neighbours, along the outward normal. All its atoms get the same velocity, whereas a real collision usually hits one. Of a recoil of the Zr alone, only 83% would be the motion of the group as a whole, so its threshold could be quite different.", "series": "Other records change the material, its ending, the modifier, its coverage, the kicked atoms or the angle.", "method": "Born–Oppenheimer molecular dynamics in plane-wave PAW DFT, with r²SCAN in VASP, a cutoff of 400 eV and no dipole correction. It has Γ alone, Gaussian smearing of 0.08 eV, whose free energy it follows, and the PAW files F, O and Zr_sv.", "search": "The kicked atoms are given one common velocity, and the rest start still, at 0 K. Velocity Verlet moves them on VASP's forces, with no thermostat and a time step that keeps each move under about 0.1 Å. As bonds stretch, the electrons are solved again from spin-polarised starts, and a lower state is taken. A trial near the threshold then goes back to about where that state became the lower. The energy that it still gains is added to the outward motion of the kicked atoms and their ligands. A trial ends once the leading atom has turned back, or has come clear, with whatever it carries, by 2.5 Å more than the covalent radii's sum and at least 4 Å, or by 0.8 Å less once it's over the whole slab and pulled by under 0.2 eV/Å. One that does neither in 1.6 ps or 700 steps, or that nears the slab's next image, counts as not leaving. One that is clear counts as leaving if it has energy to spare. That is its kinetic energy along the normal, less the binding that remains and the numerical drift of the total energy, of which a hot molecule, or one with atoms that weren't kicked, is charged only its rise's share. The binding comes from the slab and the fragment calculated apart, each neutral and as it stands. Kicks are tried until one that takes it off and one that doesn't lie within 6%. That assumes that a stronger kick never does less, which can fail where the atom runs into others or can take them with it. Where that seemed likely, a weaker kick was tried too.", "limits": "This is one site and one direction, and counts only the first flight. What leaves is taken to be neutral, and the electrons stay in their lowest state that was found. Their total spin is free to change, which a real flight may be too quick for, and would then cost more. There are no vibrations, which would spread the threshold, and no spin–orbit coupling, which would lower it for a heavy open-shell atom. It isn't the ion energy at which sputtering begins, since an ion passes on only part of its energy, and that has to be turned outwards.", "check_against_measurements": "Three thresholds in r²SCAN were checked against electron-beam damage. A threshold's largest part is the energy to free an atom, which was checked by 24 elements' cohesive energies, without zero-point or spin–orbit terms. In r²SCAN those are a mean of 0.36 eV (6%) off, and the differences between elements 0.51 eV (25%), of which 94% have the right sign. The three thresholds meet the marks that were set beforehand, and those differences miss theirs, of 20%. Neither check has a surface of this sort, so it's unchecked.", "slab": "Zr₃₆F₂₈O₅₈, over 133 Å². The slab was cut from the bulk crystal, with 3 trilayers, of which the lowest is held. Its back is bare and relaxed. The modified layer is the lowest, in r²SCAN+rVV10 in our DFT code, of those that learned potentials proposed after 16,227 trial structures. A plasma leaves a layer that is less ordered, and often thicker. Its lattice is r²SCAN+rVV10's, from our DFT code. Its free atoms were relaxed in r²SCAN in VASP, to a largest force of 0.04 eV/Å.", "threshold_in_r²SCAN": {"eV": 19.3, "between_eV": [18.75, 19.78], "found": "as the middle of those two kicks, to within 2.7%", "the_Zr_leaves_just_above_it_as": "ZrF₂O"}, "the_kicked_atoms": {"about": "In r²SCAN, before the kick. Bonds are judged by distance, up to 1.25 times the covalent radii's sum, but none is counted between a compound's cations, and only one for an H on a non-metal. Bader's charges scatter by about 0.1 e between like atoms.", "kicked_mass_Da": 110.2, "depth_of_the_Zr_under_the_highest_atom_Å": 4.33, "bonds_to_the_rest_Å": {"Zr–O": [2.02, 2.13, 2.16], "Zr–F": [2.17, 2.21, 2.22, 2.24], "F–Zr": [2.09]}, "bonds_within_the_group_Å": {"Zr–F": [2.09]}, "in_the_way": "Going straight, a kicked Zr would pass 1.81 Å from F 107. They're 2.24 Å apart at rest, and their covalent radii sum to 2.32. That atom is carried off too.", "Bader_charges_e": {"the_kicked_Zr": 2.75, "the_whole_group": 2.01, "mean_of_the_atoms_that_hold_it": {"F": -0.78, "O": -1.31, "Zr": 2.8}}, "the_slab's_gap_on_these_k_points_eV": 4.12}, "frozen_removal_energy": {"about": "The energy to take the kicked atoms far away with every atom frozen, theirs and the slab's, as single points on the r²SCAN structure. The slab and the free atoms are each neutral, and each the lowest that a few starting spins led to. The other methods start from r²SCAN's electronic states, and only rVV10 has long-range dispersion. Nothing relaxes, so it's more than a desorption energy.", "eV": {"r²SCAN": 21.41, "r²SCAN+rVV10": 21.87, "PBEsol": 21.43, "RPBE": 18.72, "HSE06": 21.48}, "the_methods": "agree that it costs energy", "spread_eV": 3.15, "spread_%_of_r²SCAN's": 14.7, "moments_in_r²SCAN_μB": {"free ZrF": 3, "the slab that is left": 2.97}}, "trials_in_r²SCAN": [{"kick_eV": 18.75, "outcome": "the Zr turned back", "after_fs": 761, "steps_calculated": 306, "highest_rise_of_the_group's_centre_Å": 6.11, "drift_of_the_total_energy_%_of_the_kick": 8.3}, {"kick_eV": 19.78, "outcome": "ZrF₂O leaves", "after_fs": 300, "steps_calculated": 140, "highest_rise_of_the_group's_centre_Å": 6.77, "binding_that_remains_eV": -0.01, "spare_eV": 1.09, "drift_of_the_total_energy_%_of_the_kick": 3.8}, {"kick_eV": 21.13, "outcome": "ZrF₂O leaves", "after_fs": 233, "steps_calculated": 110, "highest_rise_of_the_group's_centre_Å": 6.89, "kinetic_energy_along_the_normal_eV": 3.2, "binding_that_remains_eV": 0.04, "spare_eV": 2.75, "drift_of_the_total_energy_%_of_the_kick": 2.8}, {"kick_eV": 23.82, "outcome": "ZrF₂O leaves", "after_fs": 174, "steps_calculated": 97, "highest_rise_of_the_group's_centre_Å": 6.56, "kinetic_energy_along_the_normal_eV": 6.27, "binding_that_remains_eV": 0.04, "spare_eV": 5.86, "drift_of_the_total_energy_%_of_the_kick": 2.0}, {"kick_eV": 30.27, "outcome": "ZrF₂O leaves", "after_fs": 145, "steps_calculated": 106, "highest_rise_of_the_group's_centre_Å": 6.93, "kinetic_energy_along_the_normal_eV": 12.47, "binding_that_remains_eV": 0.07, "spare_eV": 12.09, "drift_of_the_total_energy_%_of_the_kick": 1.4}], "the_slowest_flight_that_left": {"about": "In r²SCAN, after the kick of 19.78 eV. The rise, the kinetic energy and the pull are along the normal, for the centre of mass of the kicked atoms with any ligands that hung on them, less any that have broken away. Their moment is that within the PAW spheres, which hold only part of it.", "columns": ["fs", "rise_Å", "kinetic_energy_eV", "the_cell's_potential_energy_eV", "pull_back_eV_per_Å", "moment_μB"], "rows": [[9.06, 0.52, 17.42, 2.23, 7.44, 0.0], [19.05, 1.04, 13.51, 4.82, 6.94, 0.0], [30.03, 1.54, 10.58, 6.32, 4.84, 0.0], [41.61, 2.01, 8.69, 7.88, 3.07, 0.0], [54.76, 2.51, 7.65, 8.86, 1.55, 0.0], [68.85, 3.01, 6.89, 9.07, 1.47, 0.0], [84.69, 3.54, 5.82, 9.31, 3.11, 0.0], [101.42, 4.03, 3.88, 10.85, 4.79, 0.0], [123.56, 4.5, 1.62, 12.03, 3.07, 0.0], [160.08, 5.02, 0.93, 12.26, -0.17, 0.0], [193.18, 5.5, 1.39, 12.66, 0.78, 0.0], [231.7, 6.01, 0.75, 12.9, 1.5, 0.0], [278.82, 6.51, 0.84, 11.26, 0.3, 0.0]], "hardest_pull_eV_per_Å": 7.82, "at_a_rise_of_Å": 0.7, "as_ZrF₂O_comes_clear": {"angle_from_the_normal_deg": 30, "kinetic_energy_of_its_sideways_motion_eV": 0.5, "kinetic_energy_of_its_rotation_and_vibration_eV": 1.75, "kinetic_energy_of_the_slab_eV": 5.02, "largest_move_of_an_atom_of_the_slab_Å": 1.25}}, "tests_of_the_method": {"The frozen removal energy in r²SCAN on a shifted 2×2 mesh": {"eV": 21.41, "difference_eV": 0.01, "difference_%": 0.0}}, "structure": {"about": "In Å, with atoms counted from 0.", "cell": [[11.97, 0.0, 0.0], [-4.981, 11.115, 0.0], [0.0, 0.0, 25.5]], "symbols": ["O", "O", "O", "O", "O", "O", "O", "O", "O", "Zr", "Zr", "Zr", "O", "O", "O", "Zr", "Zr", "Zr", "Zr", "Zr", "Zr", "O", "O", "O", "Zr", "Zr", "Zr", "O", "O", "O", "O", "O", "O", "O", "O", "O", "O", "O", "O", "O", "O", "O", "O", "O", "O", "Zr", "Zr", "Zr", "O", "O", "O", "Zr", "Zr", "Zr", "Zr", "Zr", "Zr", "O", "O", "O", "Zr", "Zr", "Zr", "O", "O", "O", "O", "O", "O", "O", "O", "O", "O", "O", "O", "Zr", "Zr", "Zr", "Zr", "Zr", "Zr", "Zr", "Zr", "Zr", "Zr", "Zr", "Zr", "O", "O", "O", "O", "O", "F", "O", "F", "F", "F", "F", "F", "F", "F", "F", "F", "F", "F", "F", "F", "F", "O", "F", "F", "F", "F", "F", "F", "F", "F", "F", "F", "F", "F", "F"], "positions": [[-3.298, 10.642, 2.0], [2.352, 6.937, 2.0], [8.003, 3.232, 2.0], [5.032, 4.147, 2.446], [10.682, 0.442, 2.446], [-0.619, 7.852, 2.446], [4.436, 0.532, 2.537], [5.106, 7.942, 2.537], [-1.214, 4.237, 2.537], [-1.773, 9.757, 2.899], [3.877, 6.052, 2.899], [9.528, 2.347, 2.899], [2.582, 4.364, 2.926], [8.232, 0.659, 2.926], [-3.069, 8.069, 2.926], [3.832, 2.599, 3.155], [4.501, 10.009, 3.155], [-1.819, 6.304, 3.155], [0.657, 3.833, 3.431], [6.307, 0.128, 3.431], [6.976, 7.538, 3.431], [1.8, 2.027, 3.142], [2.47, 9.437, 3.142], [8.12, 5.732, 3.142], [0.589, 0.353, 3.428], [1.258, 7.762, 3.428], [6.909, 4.058, 3.428], [5.876, 2.143, 3.948], [6.546, 9.553, 3.948], [0.226, 5.848, 3.948], [0.108, 9.667, 4.149], [5.758, 5.962, 4.149], [-0.562, 2.257, 4.149], [-2.708, 10.508, 4.498], [2.943, 6.803, 4.498], [8.593, 3.098, 4.498], [3.78, 3.014, 5.138], [4.442, 10.459, 5.138], [-1.847, 6.726, 5.146], [1.081, 3.905, 5.493], [6.68, 0.149, 5.499], [7.334, 7.635, 5.505], [0.261, 0.337, 5.75], [0.92, 7.71, 5.729], [6.584, 4.071, 5.712], [5.573, 2.049, 6.075], [6.141, 9.529, 6.131], [-0.058, 5.737, 6.02], [4.236, 0.457, 6.165], [4.876, 7.893, 6.195], [-1.37, 4.188, 6.121], [0.379, 9.701, 6.275], [6.042, 6.003, 6.256], [-0.269, 2.309, 6.228], [-2.69, 11.008, 6.542], [2.94, 7.281, 6.536], [8.595, 3.599, 6.548], [-1.543, 9.145, 6.644], [4.131, 5.466, 6.704], [9.816, 1.796, 6.633], [2.848, 3.839, 6.777], [8.473, 0.234, 6.754], [-2.897, 7.626, 6.715], [1.775, 1.931, 7.165], [2.441, 9.303, 7.123], [8.088, 5.73, 7.089], [1.655, 5.64, 7.303], [7.372, 2.006, 7.074], [-4.046, 9.377, 7.301], [4.534, 2.868, 7.654], [5.111, 10.403, 7.695], [3.11, 7.386, 8.752], [9.172, 3.998, 8.592], [2.56, 3.713, 8.975], [-2.965, 7.601, 8.903], [1.806, 1.745, 9.334], [2.06, 9.214, 9.215], [8.03, 5.659, 9.247], [2.131, 5.663, 9.65], [7.348, 2.422, 11.693], [-3.705, 9.512, 9.591], [4.73, 3.512, 9.626], [5.046, 10.85, 9.914], [-1.006, 7.127, 10.092], [-0.81, 11.151, 11.202], [4.942, 7.493, 10.1], [-1.35, 3.78, 9.967], [4.27, 5.456, 9.874], [3.643, 1.8, 10.323], [3.782, 9.269, 10.268], [-2.495, 11.046, 8.618], [6.297, 9.126, 9.812], [0.624, 10.59, 8.227], [-2.292, 5.613, 10.459], [-5.603, 4.473, 8.551], [0.118, 0.37, 9.17], [-3.039, 11.198, 10.97], [-1.31, 10.705, 12.948], [1.366, 13.218, 9.798], [6.192, 6.945, 8.261], [-3.387, 8.584, 11.267], [-1.301, 9.356, 10.159], [2.147, 5.03, 11.461], [2.464, 13.834, 13.549], [-0.132, 3.081, 8.273], [-0.836, 7.398, 11.95], [6.78, 6.571, 10.628], [1.336, 7.55, 10.526], [0.054, 5.371, 9.73], [-1.224, 6.456, 7.618], [0.331, 8.128, 8.484], [7.985, 0.061, 8.867], [4.527, 7.309, 11.935], [8.357, 0.734, 11.279], [7.546, 4.217, 10.737], [5.729, 1.062, 12.11], [0.964, 10.153, 10.728], [5.025, 12.873, 9.479], [5.981, 11.178, 11.55], [-2.457, 3.08, 11.57], [0.413, 2.639, 10.638], [5.433, 3.488, 11.608]], "held_atoms": [0, 1, 2, 3, 4, 5, 6, 7, 8, 9, 10, 11, 12, 13, 14, 15, 16, 17, 18, 19, 20, 21, 22, 23, 24, 25, 26, 27, 28, 29, 30, 31, 32, 33, 34, 35], "kicked_atoms": [76, 116], "direction_of_the_kick": [0, 0, 1], "moves_of_over_0.2_Å_by_the_end_of_the_trial_at_19.78_eV": {"O 43": [-0.17, -0.02, 0.21], "Zr 55": [-0.04, 0.04, 0.2], "O 57": [-0.05, -0.03, 0.34], "Zr 61": [-0.1, -0.2, 0.11], "O 64": [-0.01, -0.02, -0.21], "O 68": [-0.1, -0.22, 0.01], "O 71": [0.14, -0.03, 0.15], "Zr 75": [-0.29, 0.01, 0.07], "Zr 76": [1.7, -0.16, 7.08], "Zr 77": [-0.05, -0.15, 0.2], "Zr 79": [-0.07, -0.22, 0.12], "Zr 80": [-0.41, -0.23, -0.22], "Zr 81": [-0.21, -0.21, 0.15], "Zr 82": [-0.22, 0.04, 0.21], "Zr 84": [-0.96, -0.31, 0.32], "Zr 85": [-0.12, -0.32, 0.07], "Zr 86": [-0.08, -0.02, 0.3], "O 87": [-0.13, -0.25, 0.51], "O 88": [-0.34, -0.12, 0.11], "O 89": [-0.3, 0.4, 4.43], "O 90": [-0.32, -0.19, 0.25], "O 91": [-0.36, -0.09, 0.23], "F 92": [0.27, 0.3, -0.22], "O 93": [-0.15, -0.07, 0.2], "F 94": [-0.22, 0.03, 0.36], "F 95": [-0.27, -0.07, 0.24], "F 96": [-0.6, 0.43, 0.46], "F 97": [-0.43, -0.3, 0.43], "F 99": [-0.22, -0.12, 0.18], "F 100": [0.4, 0.46, 0.32], "F 101": [0.61, -0.05, 0.3], "F 102": [-0.13, 1.2, 0.1], "F 103": [-0.2, -0.61, 0.12], "F 104": [-0.09, -0.06, 0.22], "F 105": [-0.03, -0.17, 0.16], "F 106": [0.04, 0.09, 0.19], "F 107": [2.18, 2.34, 7.6], "O 108": [-0.06, -0.12, 0.31], "F 110": [0.49, -0.66, 0.94], "F 111": [0.05, -0.33, 0.17], "F 112": [-0.58, 0.97, -0.38], "F 113": [-0.2, -0.23, 0.11], "F 114": [-0.14, -0.09, 0.23], "F 115": [-0.64, -0.7, -0.42], "F 116": [4.77, -1.37, 5.32], "F 117": [-0.16, 0.03, 0.18], "F 118": [-0.6, -0.21, 0.44], "F 119": [-0.21, -0.08, 0.29], "F 120": [-0.1, 0.19, 0.23], "F 121": [-0.09, -0.45, 0.22]}}, "run_times": ["r²SCAN relaxation in VASP (122 atoms): 1,051 s on 32 vCPUs (AMD EPYC).", "single point in VASP (r²SCAN), 8 runs (118 to 122 atoms): 152 to 1,537 s each on 32 vCPUs (AMD EPYC, Intel Xeon).", "single points of a free atom or molecule in VASP, in several spin states (r²SCAN), 5 runs (2 to 4 atoms): 127 to 396 s each on 16 vCPUs (AMD EPYC, Intel Xeon).", "a leg of a r²SCAN trajectory in VASP, 23 runs (122 atoms): 516 to 5,323 s each on 32 vCPUs (AMD EPYC, Intel Xeon).", "single points in VASP (r²SCAN, r²SCAN+rVV10, PBEsol, RPBE), 2 runs (120 to 122 atoms): 237 to 1,457 s each on 32 vCPUs (AMD EPYC).", "single points of a free atom or molecule in VASP, in several spin states (r²SCAN, r²SCAN+rVV10, PBEsol, RPBE) (2 atoms): 683 s on 16 vCPUs (AMD EPYC).", "r²SCAN single point in VASP, with Bader's charges by critic2 (122 atoms): 203 s on 32 vCPUs (AMD EPYC).", "single points in VASP (r²SCAN, HSE06), 2 runs (120 to 122 atoms): 1,410 to 3,196 s each on 32 vCPUs (AMD EPYC, Intel Xeon).", "single points of a free atom or molecule in VASP, in several spin states (r²SCAN, HSE06) (2 atoms): 625 s on 16 vCPUs (AMD EPYC)."]}